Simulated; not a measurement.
{"formula": "LiFePO4", "space_group": "Pnma", "property": "the electronic and static permittivities, Born charges and optical vibrations at Γ", "method": {"name": "the dielectric response, starting from the crystal as relaxed in r²SCAN+rVV10", "program": "our DFT code", "run_in": "PBEsol+U", "as_run": ["Perturbation theory here doesn't take r²SCAN+rVV10 with spin, so the crystal was relaxed again in PBEsol+U, with a U of 3.5 eV on Fe. Its cell is then 1.8% larger, and its gap on the k-mesh is 3.25 eV."], "in_general": "Perturbation theory gives the electronic permittivity and Born charges, without dispersion corrections. Where it can't take the ground state's functional, the crystal is relaxed in another. Harmonic vibrations give the ions' part. Against measurements, r²SCAN's electronic permittivity was typically 5% off (HSE06's 2%), at worst 31% high or 66% low, and the top frequency 3%. Across 120 crystals, r²SCAN's static permittivity was typically 4% off below 20, and 21% above. Our DFT code gives the electrons' response and force constants. A repeat uses VASP. Our own scripts take slopes where VASP gives only forces or Berry phases, impose symmetry and sum rules, find the modes, and apply Gonze and Lee's formulas.", "caveats": ["In our tests on other crystals, without a U, PBEsol's electronic permittivity was typically 10% above measurement, and more at narrow gaps."]}, "notes": ["Our DFT code calculated the response to a field and the vibrations at Γ by perturbation theory in PBEsol+U, for the relaxed crystal, in its magnetic order."], "values": {"electronic_permittivity": 3.23, "static_permittivity": 8.8, "refractive_index": 1.799, "birefringence": 0.024, "lowest_optical_vibration_at_Γ_in_cm⁻¹": 83, "highest_vibration_at_Γ_without_the_longitudinal_shift_in_cm⁻¹": 1102, "highest_vibration_at_Γ_with_the_longitudinal_shift_in_cm⁻¹": 1137}, "structure": {"cell": {"a": 10.233, "b": 5.972, "c": 4.657}, "sites": [["Li", "4a", 0, 0, 0], ["Fe", "4c", 0.2188, 0.25, 0.4708], ["P", "4c", 0.4063, 0.25, 0.9186], ["O", "4c", 0.045, 0.25, 0.7104], ["O", "4c", 0.4061, 0.25, 0.2457], ["O", "8d", 0.1658, 0.545, 0.2852]], "relaxed_in": "r²SCAN+rVV10", "starting_structure": "a measured one from the Crystallography Open Database"}, "notes_on_the_results": {"notes": ["Perturbation theory here doesn't take r²SCAN+rVV10 with spin, so the crystal was relaxed again in PBEsol+U, with a U of 3.5 eV on Fe. Its cell is then 1.8% larger, and its gap on the k-mesh is 3.25 eV. In our tests on other crystals, without a U, PBEsol's electronic permittivity was typically 10% above measurement, and more at narrow gaps.", "Electronic permittivity ε∞, with the ions held: 3.24 along a, 3.28 along b and 3.19 along c, with a mean of 3.23. Well below the gap and above the vibrations, the mean gives a refractive index of 1.799, and the birefringence is 0.024.", "Born charges in e, as means over directions: Li +1.12 (principal values +0.84, +1.17 and +1.35), Fe +2.39 (principal values +2.06, +2.50 and +2.60), P +3.44, O1 −1.70 (principal values −2.46, −1.37 and −1.27), O2 −1.64 (principal values −2.41, −1.34 and −1.19), O3 −1.81 (principal values −2.58, −1.67 and −1.16).", "Static permittivity, with the ions free and the cell held: 9.34 along a, 8.74 along b and 8.30 along c, with a mean of 8.79. Of the 5.56 that the ions add to the mean, 1.28 comes from the vibration at 226 cm⁻¹ (kinetic energy 50% Li, 27% O and 16% Fe), 0.60 from that at 343 cm⁻¹ (50% Li and 40% O) and 0.52 from that at 185 cm⁻¹ (69% O and 23% Fe). The polar vibrations' mean frequency, weighted by what each adds and taken over inverse squares, is 263 cm⁻¹.", "Optical vibrations at Γ, without the longitudinal shift, run from 83 to 1102 cm⁻¹, and number 81. The lowest one's kinetic energy is 44% O, 24% P and 22% Fe, and the highest one's 56% O and 42% P. With the field that a long polar wave brings, the highest frequency in any direction is 1137 cm⁻¹."]}, "run_times": {"this_calculation": ["Our DFT code, PBEsol+U single point, 2 runs (28 atoms, 36 k-points, spin-polarised): 56 to 70 s each on 4 vCPUs (Intel Xeon).", "Our DFT code, PBEsol+U single point (28 atoms, 140 k-points, spin-polarised): 64 s on 16 vCPUs (Intel Xeon).", "Our DFT code, PBEsol+U search for the lowest filling of the orbitals (28 atoms, 18 k-points, spin-polarised, light settings): 81 s on 4 vCPUs (Intel Xeon).", "Our DFT code, PBEsol+U relaxation (28 atoms, 36 k-points, spin-polarised, 7 steps): 2.3 min on 16 vCPUs (Intel Xeon).", "Our DFT code, PBEsol+U single point with band energies, 2 runs (28 atoms, 140 k-points, spin-polarised): 30 s (bands at 15 k-points) and 1.7 min (bands at 73 k-points) on 16 vCPUs.", "Our DFT code, PBEsol+U DFPT Γ-point phonons, permittivity and Born charges with their ground state (28 atoms, 36 k-points, spin-polarised): 22 min on 16 vCPUs (AMD EPYC).", "Together these used 7.6 vCPU-hours."]}}